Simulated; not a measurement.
{"formula": "Tl3TaS4", "space_group": "I-43m", "property": "effective masses", "method": {"name": "r²SCAN+rVV10 without spin–orbit coupling or phonons, as the bare bands' conductivity masses, averaged over each edge's carriers at 300 K", "program": "The DFT code and BoltzTraP2 26.3.1", "known_error": "Without spin–orbit coupling, masses in compounds of Tl, Pb, Bi, Po or At can be far off, and in our tests on two lead chalcogenides were about four times the measured ones or more."}, "notes": ["The distance to the next band is the least at one k-point, among the states within 0.1 eV of the edge.", "Spin–orbit coupling on its heavy atoms can change the masses markedly.", "The remaining notes are on the crystal's structure and ground state.", "The gap in r²SCAN+rVV10 is typically 20 to 30% too narrow, by our tests.", "With spin–orbit coupling a gap in r²SCAN+rVV10 is usually too narrow, so it needn't be nearer the real one than the gap without."], "values": {"electron_mass_mₑ": 1.1, "electron_density_of_states_mass_mₑ": 5.1, "effective_density_of_conduction_states_at_300_K_per_cm3": 2.9e+20, "conduction_bottom_at": "H", "distance_to_the_next_conduction_band_eV": 0.0, "hole_mass_mₑ": 1.1, "hole_density_of_states_mass_mₑ": 4.2, "effective_density_of_valence_states_at_300_K_per_cm3": 2.2e+20, "valence_top_at": "N", "distance_to_the_next_valence_band_eV": 0.17}, "structure": {"cell": {"a": 7.652}, "sites": [["Tl", "6b", 0, 0.5, 0.5], ["Ta", "2a", 0, 0, 0], ["S", "8c", 0.1718, 0.1718, 0.1718]], "relaxed_in": "r²SCAN+rVV10", "starting_structure": "a measured one from the Crystallography Open Database"}, "ground_state": {"method": "r²SCAN+rVV10", "program": "dft", "energy_above_hull_meV_per_atom": 0, "magnetic_order": "none"}, "notes_on_the_results": {"notes": ["Three bands meet at the conduction bottom."]}, "run_times": {"this_property": ["r²SCAN+rVV10 single point with band energies, 2 runs (8 atoms, 4×4×4 k-mesh): 10 s (bands at 20 k-points) and 17 s (bands at 73 k-points) on 4 vCPUs (AMD EPYC).", "r²SCAN+rVV10 single point with band energies, 4 runs (8 atoms, 4×4×4 k-mesh): from 8 s (bands at 249 k-points) to 24 s (bands at 320 k-points) on 16 vCPUs (AMD EPYC), summing to 57 s.", "BoltzTraP2, band interpolation and Boltzmann transport (8 atoms, 8 bands, 422 irreducible k-points): 12 s on 4 vCPUs (AMD EPYC).", "Together these used 18 vCPU-minutes."]}}